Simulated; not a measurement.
{"formula": "ErMgAg", "space_group": "P-62m", "property": "Bader charges", "method": {"name": "r²SCAN, with Bader's analysis of the density", "program": "our DFT code", "known_error": "In our tests on ten compounds of lanthanides with 4f in the core, our DFT code's charge on the lanthanide was 0.03 to 0.08 e higher than VASP's, and no other element's differed by more."}, "notes": ["Sites are numbered by element in the order of the structure's list, and are given only where an element's atoms differ by 0.05 e or more.", "A Bader charge is not an oxidation state: in a salt it's usually smaller, and in an alloy it also counts how the atoms share the space.", "Our own script averages the atoms' charges, and gives any maximum of the density on a bond between two like atoms of a non-metal or metalloid to those atoms.", "Electrons between the atoms, as in an electride, count as an atom's unless the density has a maximum there.", "The remaining notes are on the crystal's structure and ground state.", "Er is calculated as trivalent, with its 4f electrons held in the core, so their moment and levels are left out. Its PAW file is pslibrary's, regenerated with an added f projector that was set by agreement with VASP."], "values": {"mean_charges_e": {"Er": 1.42, "Mg": 1.29, "Ag": -2.71}, "charges_of_unlike_sites_e": {"Ag1": -3.03, "Ag2": -2.55}, "mean_basin_volumes_Å3": {"Er": 19.5, "Mg": 8.8, "Ag": 40.0}}, "structure": {"cell": {"a": 7.564, "c": 4.136}, "sites": [["Er", "3f", 0.4138, 0, 0], ["Mg", "3g", 0.7546, 0, 0.5], ["Ag", "1a", 0, 0, 0], ["Ag", "2d", "1/3", "2/3", 0.5]], "relaxed_in": "r²SCAN", "starting_structure": "a calculated one from the Materials Project"}, "ground_state": {"method": "r²SCAN", "program": "our DFT code", "energy_above_hull_meV_per_atom": 0, "magnetic_order_without_4f_moments": "none"}, "run_times": {"this_property": ["Our DFT code, r²SCAN single point with Bader charges (9 atoms, 588 k-points): 30 s on 4 vCPUs (AMD EPYC)."]}}